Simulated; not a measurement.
{"formula": "BaCaSn2", "space_group": "Cmcm", "property": "optical response and colour of a metal", "method": {"name": "r²SCAN", "program": "dft", "known_error": "In our tests on 21 metals, its reflectance near 633 nm missed the measured one by 4 percentage points in the median, but by 19 to 28 in copper, TiN and AuAl₂, and in an earlier test by 38 in VN."}, "notes": ["The spectrum is that of independent particles, without local fields or spin–orbit coupling. The free electrons' damping isn't calculated, but taken as 0.1 eV. The transitions between bands are smeared by 0.1 eV, and their lifetimes, which would smooth peaks and dips, are left out.", "A reflectance is a flat surface's at normal incidence, and the colour is that of its mirror reflection in daylight. They and ε are means over polarisations. The film is free-standing and has that mean ε, and the sunlight is AM1.5G. The sphere is far smaller than the wavelength, and a value for a range is a mean over photon energy.", "The lowest plasmon is taken as the first energy at which ε₁ rises through zero with an ε₂ under 2, or under 5 if that zero is sharp. The strongest peak of energy loss can lie far higher. Over 8 eV ε₁ often grazes zero, so the plasmon can be many eV wide, and another zero could have counted. Its energy hasn't been tested against measurement."], "structure": {"cell": {"a": 5.262, "b": 13.88, "c": 7.507}, "sites": [["Ba", "4c", 0, 0.0578, 0.25], ["Ca", "4c", 0, 0.7827, 0.25], ["Sn", "8f", 0, 0.3939, 0.0558]], "relaxed_in": "r²SCAN", "starting_structure": "a calculated one from the Alexandria database"}, "values": {"unscreened_plasma_energy_of_free_electrons_eV": 1.82, "least_unscreened_plasma_energy_over_polarisations_eV": 1.69, "polarisation_of_plasmon_and_onset": "along a", "lowest_plasmon_eV": 11.37, "interband_onset_eV": null, "reflectance_percent": {"450 nm": 49, "550 nm": 48, "633 nm": 46, "650 nm": 46}, "permittivity_at_633_nm": {"ε1": 12, "ε2": 19}, "interband_ε2": {"0.5 eV": 13, "0.75 eV": 8.0, "1 eV": 6.3, "1.25 eV": 6.5, "1.5 eV": 12, "2 eV": 19, "3 eV": 12, "5 eV": 6.1}, "colour_CIELAB": {"L*": 75, "a*": -2, "b*": -1, "C*": 2}, "sunlight_absorbed_by_an_opaque_piece_percent": 57, "daylight_through_a_10_nm_film_percent": 23, "width_of_hyperbolic_range_eV": 0.0, "absorption_of_a_small_sphere_in_water_um2_per_um3": {"400 to 700 nm": 13, "700 to 1350 nm": 3.6}, "mean_interband_ε2_from_800_to_2500_nm": 8.1}, "ground_state": {"method": "r²SCAN", "program": "dft", "energy_above_hull_meV_per_atom": 35, "magnetic_order": "none"}, "notes_on_the_results": {"notes": ["The free electrons' plasma energy is 1.82 eV (2.0 along a, 1.8 along b and 1.7 along c). The plasmon is given for light polarised along a, where the crystal conducts best. That polarisation's ε₁ first rises through zero at 0.73 eV, but with an ε₂ of 10 that is too damped to count as a plasmon. The lowest zero that is sharp, or has little loss, is the plasmon at 11.37 eV.", "Up to 8 eV, the mean ε₂ of the transitions between bands has a local peak of 20 at 2.4 eV. For light polarised along a, the ε₂ of the transitions between bands is already over 1 at 0.3 eV, the lowest energy that is looked at, so no onset is given. A clear window, in which it stays under 1 just above the plasmon, is looked for only where the plasmon lies under 5 eV.", "At 633 nm, by axis, ε is 11 + 9.6i along a, 13 + 22i along b and 11 + 24i along c. Depending on the polarisation, it reflects 37% along a, 51% along b and 52% along c, a contrast of 15 points.", "The absorption of a small sphere of it in water has no strong, clear peak between 0.5 and 5 eV, but rises to 86 μm² per μm³ by 5 eV. The sphere's plasmon needs ε₁ near −3.5 and a small ε₂.", "From 2.40 eV to 4.64 eV, ε₁ is negative for one polarisation and positive for another, and that is the widest of several such stretches. But to count as hyperbolic it has to be larger in size than ε₂ in both, and no such range is 0.05 eV wide. Within that stretch it comes nearest at 3.06 eV, where ε is 4.0 + 12i along a, −4.6 + 14i along b and 0.03 + 11i along c."]}, "run_times": {"this_property": ["r²SCAN single point with independent-particle optics (8 atoms, 240 k-points, 120-point k-mesh for the optics, 142 bands, k·p interpolation between the k-points): 92 s on 4 vCPUs (AMD EPYC)."]}}